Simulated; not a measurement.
{"formula": "Sm3NiGaS7", "space_group": "P6_3", "property": "Bader charges", "method": {"name": "r²SCAN, with Bader's analysis of the density", "program": "our DFT code", "known_error": "In our tests on ten compounds of lanthanides with 4f in the core, our DFT code's charge on the lanthanide was 0.03 to 0.08 e higher than VASP's, and no other element's differed by more."}, "notes": ["A Bader charge is not an oxidation state: in a salt it's usually smaller, and in an alloy it also counts how the atoms share the space.", "Our own script averages the atoms' charges, and gives any maximum of the density on a bond between two like atoms of a non-metal or metalloid to those atoms.", "The remaining notes are on the crystal's structure and ground state.", "Sm is calculated as trivalent, with its 4f electrons held in the core, so their moment and levels are left out. Its PAW file is pslibrary's, regenerated with an added f projector that was set by agreement with VASP.", "Sm's empty 4f level may really lie below the conduction band, and narrow the gap.", "r²SCAN can choose the wrong magnetic order, or give one to a crystal that really has none."], "caution": "The crystal's structure or ground state is in some doubt; see the notes after the results.", "values": {"mean_charges_e": {"Sm": 1.98, "Ni": 0.82, "Ga": 1.32, "S": -1.15}, "mean_basin_volumes_Å3": {"Sm": 17.5, "Ni": 10.5, "Ga": 11.6, "S": 25.7}}, "structure": {"cell": {"a": 9.746, "c": 6.188}, "sites": [["Sm", "6c", 0.1566, 0.376, 0], ["Ni", "2a", 0, 0, 0.1732], ["Ga", "2b", "1/3", "2/3", 0.5755], ["S", "2b", "1/3", "2/3", 0.2132], ["S", "6c", 0.0896, 0.5671, 0.7262], ["S", "6c", 0.0984, 0.2288, 0.4121]], "relaxed_in": "r²SCAN", "starting_structure": "a calculated one from the Materials Project"}, "ground_state": {"method": "r²SCAN", "program": "our DFT code", "energy_above_hull_meV_per_atom": 0, "magnetic_order_without_4f_moments": "antiferromagnetic"}, "notes_on_the_results": {"notes": ["The remaining notes are on the crystal's structure and ground state.", "Without a U, the gap in r²SCAN of a compound with moments on an open d shell can be several times too narrow."]}, "run_times": {"this_property": ["Our DFT code, r²SCAN single point with Bader charges (24 atoms, 96 k-points, spin-polarised): 62 s on 16 vCPUs (AMD EPYC)."]}}